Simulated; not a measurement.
{"formula": "SrPt2Bi2", "space_group": "P2_1/m", "property": "orbital make-up of the electronic states", "method": {"name": "r²SCAN+rVV10, with Löwdin's projections of the states", "program": "our DFT code", "known_error": "In our tests on 61 crystals, our DFT code and VASP agreed within 0.05 eV on a centre and 1 point on a share nine times in ten, but another choice of orbitals often changes a share by 10 to 60% of itself, and typically moves a centre by 0.1 eV, or by 0.3 for an early metal's d and 0.7 for a metal's p."}, "notes": ["Our DFT code projects the states on free atoms' orbitals, made orthogonal by Löwdin's method, and our own script averages over energy, so counts and shares are approximate.", "A shell's centre is the mean energy of the middle 80% of its filled states, over all its element's atoms, and its marks are the means around their 10% and 90% points. Its count includes its share of the bonds, so a formally empty shell has one too.", "Energies are from the Fermi level, and states are counted down to −12 eV, or −17 for Bi 6s and Bi 6p. A shell may have gaps between its marks, so its centre is a mean and needn't be a level. Weight in a distant band can pull a mark far out, and the centre too.", "Densities of states are of both spins, and are converged to about 5%, except beside narrow peaks and in dips. Those at the Fermi level are averaged over about 0.1 eV, so beside a steep edge they take in its tail.", "The rest of the states lies in shells that aren't named, such as most elements' outer s, or in no orbital, as between the atoms. Most metals' empty p shells aren't projected on, so their neighbours' counts and shares take in part of that weight.", "The empty d shell of Sr is projected on for the shares, and not for the counts.", "The d shell of Sr is wide enough to take in part of the neighbours' states, so its weight at the Fermi level can be too high.", "These states are calculated without spin–orbit coupling, which would split Bi 6p and Pt 5d."], "caution": "The crystal's structure or ground state is in some doubt; see the notes after the results.", "structure": {"cell": {"a": 5.047, "b": 4.74, "c": 10.555, "beta": 94.17}, "sites": [["Sr", "2e", 0.2361, 0.25, 0.2401], ["Pt", "2e", 0.2666, 0.25, 0.6265], ["Pt", "2e", 0.8322, 0.25, 0.9989], ["Bi", "2e", 0.3142, 0.25, 0.8845], ["Bi", "2e", 0.752, 0.25, 0.5078]], "relaxed_in": "r²SCAN+rVV10", "starting_structure": "a calculated one, made by putting other elements into a structure from the Materials Project or the Crystallography Open Database and relaxing it with the learned potential PET-OMat"}, "values": {"filled_shells": {"Pt 5d": {"electrons_per_atom": 9.2, "centre_eV": -3.23, "lower_mark_eV": -4.8, "upper_mark_eV": -1.6}, "Bi 6s": {"electrons_per_atom": 1.8, "centre_eV": -11.35, "lower_mark_eV": -12.6, "upper_mark_eV": -4.8}, "Bi 6p": {"electrons_per_atom": 3.5, "centre_eV": -3.57, "lower_mark_eV": -5.9, "upper_mark_eV": -0.6}}, "states_at_the_fermi_level_per_eV_per_atom": 0.4, "mean_states_per_eV_per_atom_in_ranges_from_the_fermi_level": {"−1.5 to 0 eV": 0.51, "−0.3 to 0 eV": 0.48, "0 to 0.3 eV": 0.46, "0 to 1.5 eV": 0.35}, "shares_at_the_fermi_level_percent": {"Bi 6p": 41, "Pt 5d": 28, "Sr 4d": 15, "Bi 6s": 4, "the rest": 11}, "states_at_the_fermi_level_per_eV_per_atom_of_its_element": {"Sr 4d": 0.3, "Pt 5d": 0.29, "Bi 6s": 0.043, "Bi 6p": 0.42}}, "ground_state": {"method": "r²SCAN+rVV10", "program": "our DFT code", "energy_above_hull_meV_per_atom": 25, "magnetic_order": "none"}, "notes_on_the_results": {"notes": ["Within 1.5 eV of the Fermi level the density of states, per eV and atom and averaged over about 0.1 eV, is highest (0.62) at the lower end of that range. Within 1.5 eV of the Fermi level it is lowest (0.25) at +0.90 eV.", "The remaining notes are on the crystal's structure and ground state.", "Learned potentials relaxed some other structures of this formula and put them higher, and DFT didn't calculate them, so one may still be lower."]}, "run_times": {"this_property": ["Our DFT code, r²SCAN+rVV10 single point with density of states, 2 runs (10 atoms, 224 k-points, 1,274-point k-mesh for the density of states): 51 to 54 s each on 16 vCPUs (AMD EPYC).", "Of these, the runs added for the analysis of the shells (methods run: r²SCAN+rVV10) used 14 vCPU-minutes.", "Of these, the runs added for the analysis of the Fermi level (methods run: r²SCAN+rVV10) used 14 vCPU-minutes.", "A calculation may also rest on runs that weren't added for it."]}}